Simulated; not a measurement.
{"formula": "SrBr2·H2O", "space_group": "Pnma", "property": "lattice thermal conductivity", "of": {"temperature_K": 600}, "method": {"name": "the phonons' Boltzmann equation with three-phonon, four-phonon and isotope scattering, and wave-like tunnelling between branches, on forces from r²SCAN", "program": "The DFT code, phono3py 4.13 and FourPhonon 1.3, with our own scripts for the force constants", "known_error": "In our tests near 300 K, some in PBEsol, crystals that were too anharmonic for this method or had imaginary modes came out at 0.3 to 4 times the measured value."}, "notes": ["The crystal is taken as perfectly ordered, and any mixing of its elements on one kind of site, as in a solid solution, would usually lower the conductivity, and greatly if their masses differ widely.", "An element's sites are numbered in the order in which the structure lists them.", "Wavevectors q are in the reciprocal axes of the conventional cell.", "The remaining notes are on the crystal's structure and ground state.", "The gap in r²SCAN is typically 20 to 30% too narrow, by our tests."], "caution": "Some of these results are doubtful; see the notes after them.", "values": {"conductivity_W_per_m_K": null}, "structure": {"cell": {"a": 11.464, "b": 4.31, "c": 9.227}, "sites": [["Sr", "4c", 0.19, 0.25, 0.1141], ["O", "4c", 0.1745, 0.25, 0.6127], ["H", "4c", 0.1188, 0.25, 0.6922], ["H", "4c", 0.126, 0.25, 0.5264], ["Br", "4c", 0.3847, 0.25, 0.848], ["Br", "4c", 0.3985, 0.25, 0.3848]], "relaxed_in": "r²SCAN", "starting_structure": "a calculated one from the Materials Project"}, "ground_state": {"method": "r²SCAN", "program": "dft", "energy_above_hull_meV_per_atom": 0, "magnetic_order": "none"}, "notes_on_the_results": {"notes": ["The conductivity isn't settled, since at 600 K the calculated widths of its phonons are on average 94.0% of their frequencies, counting none as over 100%, and we trust this perturbation theory only up to 8%. Without four-phonon scattering, whose calculated rates are unsure once they are so high, the mean width would be 10.2%. The fitted force constants give no imaginary phonon.", "The solution itself came to 0.56 W/(m K), as a mean over directions. That and the figures below may be far off, and count as no values. In our tests, crystals that were too anharmonic mostly came out at 0.4 to 0.9 times their measured conductivities, but CuI at 4 times. The force constants were fitted to the forces in 58 randomly displaced supercells, with Born charges found by perturbation theory with r²SCAN.", "By direction, the solution came to 0.53 W/(m K) along a, 0.07 along b and 1.09 along c. These values by direction aren't settled, since the mesh of phonons is too coarse for them.", "The heat capacity is 1.81 MJ/(m³ K). In displacements as large as classical thermal motion's, the cubic forces are 27% of the harmonic ones. The strongest bonds set that figure, which says little of a loosely held atom. Over all the modes, most of which carry little heat, the phonons' widths are on average 94.0% of their frequencies, and would be 10.2% without four-phonon scattering. Four-phonon collisions make 71% of the scattering of those that carry the heat.", "Half of the heat is carried by phonons below 18 cm⁻¹, and nine tenths below 55, in a spectrum that reaches 3690 and whose widest gap runs from 1614 to 3625. Half is carried by free paths of over 2.3 nm, in modes that hold 0.05% of the heat capacity. Half is carried by phonons that are faster than 1.9 km/s, and half by those that live longer than 0.71 ps. These medians follow whichever modes still carry the heat, so more scattering can raise them.", "By frequency, in steps of 20 cm⁻¹ from zero, the shares of the heat are 53, 34, 4, 2, 3 and 2%, with 3% above 120. By branch, counted from the lowest at each wavevector, the first 6 carry 24, 51, 11, 1, 1 and 0%, and the other 66 together 11%.", "These are the 8 modes with the largest shares of the heat on this mesh of 275 wavevectors, each with its number of equivalent wavevectors, its frequency, speed and lifetime, and their joint share: branch 2 at q = (1/5, 0, 0), ×2, 11 cm⁻¹, 1.9 km/s, 14 ps, 30.4%; branch 2 at q = (2/5, 0, 0), ×2, 22 cm⁻¹, 1.7 km/s, 5.2 ps, 7.8%; branch 1 at q = (0, 1/11, 0), ×2, 13 cm⁻¹, 1.9 km/s, 2.7 ps, 7.4%; branch 3 at q = (0, 0, 1/5), ×2, 25 cm⁻¹, 3.2 km/s, 0.69 ps, 5.8%; branch 1 at q = (0, 0, 1/5), ×2, 13 cm⁻¹, 1.7 km/s, 1.9 ps, 4.4%; branch 1 at q = (1/5, 1/11, 1/5), ×8, 21 cm⁻¹, 1.7 km/s, 0.43 ps, 2.9%; branch 2 at q = (1/5, 0, 1/5), ×4, 18 cm⁻¹, 1.9 km/s, 0.61 ps, 2.7%; branch 3 at q = (0, 1/11, 1/5), ×4, 35 cm⁻¹, 3.2 km/s, 0.12 ps, 1.6%. The modes nearest Γ also stand for the longer waves that the mesh misses, so their shares, and those of the lowest frequencies, depend on the mesh. The four-phonon rates are sampled at random, so the lifetime and share of a mode that is scattered mostly that way can be far off.", "It would be 53% higher without four-phonon scattering, the same with one isotope of each element, and the same by relaxation times, which treat every collision as resisting the flow. Tunnelling between modes gives 97% of it, or 0.55 W/(m K), which is left out of the shares of the heat above. In grains of 100 nm, whose walls scatter every phonon, it is 0.56 W/(m K), or 100% as much. That includes 0.55 W/(m K) of tunnelling, which was calculated again with the walls' scattering added to the modes' widths. Of the heat in those grains, tunnelling aside, half is carried below 20 cm⁻¹ and nine tenths below 70, and the lowest three branches carry 85%. Tunnelling isn't calculated again for the mean values without four-phonon scattering and with one isotope of each element, but is held at 0.55 W/(m K).", "By the fitted force constants, the lowest optical mode at Γ is 34 cm⁻¹, moving the atoms mostly along c, with 49% of its kinetic energy on Br (40% on Br1) and 42% on Sr; and the lowest mode of the waves that double the cell, at q = (1/2, 0, 0), is 24 cm⁻¹, moving the atoms mostly along c, with 57% of its kinetic energy on Br (31% on Br1 and 27% on Br2) and 35% on Sr. Under 40 cm⁻¹ the fit can be off by tens of cm⁻¹, and can hide a weak instability. A mode can be low because its atoms are heavy, so these shares needn't show which atom is held most loosely.", "At 600 K its phonons are strongly damped. Heat then also shifts their frequencies, which is left out, and can change the value by a third or more. The widths and the four-phonon share may be too high, and the conductivity too low, since the crystal has stiff bonds, with phonons up to 3690 cm⁻¹, and where such bonds swing, as in a molecular ion, this method can overstate four-phonon scattering. Hydrogen's zero-point motion is large, and its effect on the force constants is left out. In our test, r²SCAN gave LiH 1.5 times its measured conductivity, and NaH 3 times a pressed pellet's.", "A separate calculation of its harmonic spectrum, by frozen waves, found no imaginary mode at its own wavevectors."]}, "run_times": {"this_property": ["Drawing of randomly displaced supercells: 1 s on 4 vCPUs (AMD EPYC).", "r²SCAN single point, 58 runs: from 7 s (72 atoms, 3 k-points) to 24 s (120 atoms, 4 k-points) on 16 vCPUs (AMD EPYC), summing to 12 min.", "r²SCAN single point, 4 runs (72 atoms, 2 k-points): 16 to 17 s each on 4 vCPUs (AMD EPYC), summing to 67 s.", "r²SCAN DFPT permittivity and Born charges with their ground state (24 atoms, 24 k-points, further k-points of its own for the field's response): 17 s on 16 vCPUs (AMD EPYC).", "phono3py and FourPhonon, phonon Boltzmann transport with three-phonon scattering and randomly sampled four-phonon processes, after a fit of force constants to given forces (24 atoms, 275 three-phonon q-points): 3.4 min on 16 vCPUs (Intel Xeon).", "Together these used 4.2 vCPU-hours."]}}